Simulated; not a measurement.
{"film": "amorphous In₂O₃", "defect": "none", "method": "Plane-wave PAW DFT in VASP 6.6.1, with the potentials In_d, Ga_d_GW, Zn, O and H, at 450 eV, in a periodic amorphous cell of about 72 metal atoms, made self-consistent at the one k-point (¼, ¼, ¼). Each run begins with a rough one in PBEsol, which in a charged cell gives a BRMIX warning, as it starts from neutral atoms. Every run is a single point at a structure that r²SCAN relaxed in our DFT code, in a cell that a learned potential had quenched. The O K edge is the absorption of X-rays by one O's 1s electron, in the dipole approximation, as the mean of three polarisations. The cell is made self-consistent, without spin, with a whole 1s electron or half of one taken from that O and from the cell, in the meta-GGA r²SCAN or LAK. With that density held, the empty levels are found at four special k-points. A line's energy is its level, plus the cost in total energy of the whole hole in the same functional, plus one constant for each method, which puts crystalline ZnO's highest peak at 537.6 eV, the median of seven published spectra, which span 1.1 eV. Lines are Gaussians, 1 eV wide at half height, and there are no vibrations or excitations of a second electron. Everything is for 528 to 548 eV. The edge is where the cross-section first reaches 0.25 Mb, the mean energy is weighted by it, and a peak is a maximum that stands out by 3% of the highest. An initial-state shift is the depth of r²SCAN's 1s level with no hole, less the mean in the perfect cell. The O were drawn at random. In, Ga and Zn count as bonded to O within 2.65, 2.35 and 2.5 Å, and to H within 2.45, 2.2 and 2.25, and H to O within 1.3.", "film's_making": "The film is modelled by 7 cubic, periodic and stoichiometric cells of 180 atoms, with no surface and no hydrogen of their own. A learned potential cooled each from a melt, at 30 K/ps from 1,900 to 700 K, at no pressure. Most compositions were cooled more slowly, but those like this one then tend to crystallise. 5 more of this film's cells were dropped for beginning to crystallise. r²SCAN relaxed the cells to zero pressure, though a cube keeps a shear stress of about 1 GPa, and aged them: it put a vacancy (neutral, and +2) or a proton at each O, or a hydride beside each metal atom, relaxed, undid that and relaxed again, and kept any form that was over 0.04 eV lower with no O–O or metal–metal bond. A wider search can still find lower ones. A sputtered or ALD film isn't made so, and its structure may differ.", "known_errors": "At three sites in r²SCAN with a whole hole, a 3×3×3 mesh in place of the four k-points changed the cross-section by 1% on average, and moved the edge and peaks by at most 0.1 eV, though a faint peak can come or go. No larger cell was tried, and no second code has repeated a spectrum.", "lab_check": "Six measured peaks of crystalline β-Ga₂O₃, In₂O₃ and Mg(OH)₂ were compared with our nearest ones. On the scale that we had fixed beforehand, from the highest peaks of ZnO and MgO, r²SCAN's with a whole hole were 1.0 eV off on average, or 30% of the peaks' spacing, which misses our bar of 15%. That matched different peaks of MgO, so after seeing the spectra we set the scale here on ZnO alone. On it the miss is 0.5 eV (15%) with a whole hole in either functional, which is no fresh test. Half a hole does as well on the oxides, but gives no separate first peak in the hydroxide. The heights weren't checked, and we found no measured spectrum of a film like these or of a defect.", "series": "O K edges: perfect cells of amorphous In₂O₃", "cell": {"name": "cell 2", "atoms": "In72 O108", "side_Å": 13.55, "film's_density_g/cm³": 6.77}, "atoms": [{"O": "atom 122", "neighbours_(and_how_many_O_each_metal_has)": "In at 2.07 Å (5 O), In at 2.08 Å (6 O), In at 2.09 Å (5 O)", "initial-state_shift_in_r²SCAN_eV": -0.6, "cross-section_in_Mb_at_every_0.5_eV_from_528_eV": {"r²SCAN, whole hole": "0.00 0.00 0.00 0.01 0.02 0.06 0.14 0.27 0.49 0.78 0.96 0.77 0.52 0.49 0.54 0.62 0.66 0.68 0.73 0.77 0.83 0.86 0.81 0.68 0.55 0.45 0.41 0.40 0.36 0.34 0.35 0.37 0.36 0.35 0.36 0.37 0.36 0.35 0.35 0.36 0.35"}, "peaks_in_eV_(and_Mb)": {"r²SCAN, whole hole": "533.0 (0.96), 538.4 (0.86)", "r²SCAN, half a hole": "533.0 (0.97), 538.7 (1.10)", "LAK, whole hole": "533.0 (0.94), 538.4 (0.80)"}, "edge_eV": {"r²SCAN, whole hole": 531.43, "r²SCAN, half a hole": 531.29, "LAK, whole hole": 531.41}, "mean_energy_eV": {"r²SCAN, whole hole": 538.48, "r²SCAN, half a hole": 538.62, "LAK, whole hole": 538.45}}, {"O": "atom 86", "neighbours_(and_how_many_O_each_metal_has)": "In at 2.09 Å (6 O), In at 2.15 Å (6 O), In at 2.18 Å (6 O), In at 2.32 Å (6 O)", "initial-state_shift_in_r²SCAN_eV": 0.01, "cross-section_in_Mb_at_every_0.5_eV_from_528_eV": {"r²SCAN, whole hole": "0.00 0.00 0.00 0.00 0.01 0.04 0.12 0.25 0.39 0.56 0.75 0.95 1.05 0.89 0.59 0.44 0.48 0.55 0.71 0.89 0.93 0.91 0.82 0.74 0.65 0.54 0.49 0.48 0.44 0.39 0.34 0.28 0.25 0.25 0.25 0.24 0.25 0.28 0.31 0.34 0.31"}, "peaks_in_eV_(and_Mb)": {"r²SCAN, whole hole": "533.9 (1.05), 538.0 (0.93)", "r²SCAN, half a hole": "534.0 (1.18), 538.7 (1.08), 547.1 (0.38)", "LAK, whole hole": "534.0 (1.01), 538.0 (0.89)"}, "edge_eV": {"r²SCAN, whole hole": 531.51, "r²SCAN, half a hole": 531.3, "LAK, whole hole": 531.48}, "mean_energy_eV": {"r²SCAN, whole hole": 538.25, "r²SCAN, half a hole": 538.43, "LAK, whole hole": 538.27}}, {"O": "atom 118", "neighbours_(and_how_many_O_each_metal_has)": "In at 2.02 Å (5 O), In at 2.15 Å (6 O), In at 2.17 Å (5 O)", "initial-state_shift_in_r²SCAN_eV": -0.09, "cross-section_in_Mb_at_every_0.5_eV_from_528_eV": {"r²SCAN, whole hole": "0.00 0.00 0.00 0.01 0.03 0.07 0.18 0.40 0.63 0.80 0.98 1.05 0.94 0.76 0.66 0.64 0.57 0.50 0.51 0.53 0.49 0.44 0.44 0.49 0.51 0.47 0.42 0.40 0.41 0.41 0.38 0.35 0.36 0.35 0.36 0.37 0.37 0.38 0.36 0.34 0.35"}, "peaks_in_eV_(and_Mb)": {"r²SCAN, whole hole": "533.4 (1.05), 537.4 (0.53), 539.8 (0.51)", "r²SCAN, half a hole": "533.7 (1.20), 537.1 (0.68), 539.7 (0.64)", "LAK, whole hole": "533.3 (1.02), 537.4 (0.51), 539.8 (0.48)"}, "edge_eV": {"r²SCAN, whole hole": 531.2, "r²SCAN, half a hole": 531.03, "LAK, whole hole": 531.15}, "mean_energy_eV": {"r²SCAN, whole hole": 538.15, "r²SCAN, half a hole": 538.18, "LAK, whole hole": 538.1}}, {"O": "atom 126", "neighbours_(and_how_many_O_each_metal_has)": "In at 2.15 Å (5 O), In at 2.15 Å (5 O), In at 2.18 Å (5 O), In at 2.41 Å (5 O)", "initial-state_shift_in_r²SCAN_eV": 0.21, "cross-section_in_Mb_at_every_0.5_eV_from_528_eV": {"r²SCAN, whole hole": "0.00 0.00 0.00 0.00 0.01 0.05 0.16 0.38 0.73 1.11 1.21 0.92 0.56 0.42 0.47 0.55 0.59 0.58 0.59 0.65 0.68 0.65 0.64 0.55 0.45 0.40 0.35 0.33 0.33 0.34 0.36 0.41 0.48 0.50 0.49 0.47 0.47 0.48 0.48 0.45 0.39"}, "peaks_in_eV_(and_Mb)": {"r²SCAN, whole hole": "532.8 (1.22), 537.9 (0.68), 544.4 (0.50)", "r²SCAN, half a hole": "532.9 (1.32), 538.5 (0.83), 544.6 (0.55)", "LAK, whole hole": "532.8 (1.21), 537.9 (0.63), 544.4 (0.50)"}, "edge_eV": {"r²SCAN, whole hole": 531.25, "r²SCAN, half a hole": 531.08, "LAK, whole hole": 531.18}, "mean_energy_eV": {"r²SCAN, whole hole": 538.55, "r²SCAN, half a hole": 538.49, "LAK, whole hole": 538.52}}, {"O": "atom 171", "neighbours_(and_how_many_O_each_metal_has)": "In at 2.05 Å (4 O), In at 2.07 Å (5 O), In at 2.08 Å (5 O)", "initial-state_shift_in_r²SCAN_eV": -0.11, "cross-section_in_Mb_at_every_0.5_eV_from_528_eV": {"r²SCAN, whole hole": "0.00 0.00 0.00 0.00 0.01 0.04 0.12 0.28 0.48 0.69 0.80 0.83 0.86 0.80 0.66 0.58 0.61 0.64 0.68 0.70 0.67 0.66 0.72 0.76 0.64 0.54 0.51 0.47 0.39 0.29 0.24 0.24 0.26 0.26 0.28 0.32 0.36 0.36 0.34 0.36 0.39"}, "peaks_in_eV_(and_Mb)": {"r²SCAN, whole hole": "534.0 (0.86), 537.4 (0.70), 539.4 (0.76), 546.2 (0.37)", "r²SCAN, half a hole": "534.1 (1.06), 539.2 (0.92)", "LAK, whole hole": "534.0 (0.87), 537.4 (0.68), 539.4 (0.72)"}, "edge_eV": {"r²SCAN, whole hole": 531.43, "r²SCAN, half a hole": 531.26, "LAK, whole hole": 531.39}, "mean_energy_eV": {"r²SCAN, whole hole": 538.29, "r²SCAN, half a hole": 538.44, "LAK, whole hole": 538.26}}, {"O": "atom 76", "neighbours_(and_how_many_O_each_metal_has)": "In at 2.08 Å (5 O), In at 2.12 Å (6 O), In at 2.14 Å (6 O)", "initial-state_shift_in_r²SCAN_eV": 0.03, "cross-section_in_Mb_at_every_0.5_eV_from_528_eV": {"r²SCAN, whole hole": "0.00 0.00 0.00 0.00 0.02 0.08 0.20 0.43 0.72 0.91 0.85 0.82 0.78 0.61 0.49 0.46 0.49 0.62 0.73 0.79 0.79 0.69 0.61 0.58 0.58 0.53 0.50 0.49 0.42 0.32 0.28 0.27 0.26 0.25 0.26 0.27 0.28 0.31 0.34 0.35 0.35"}, "peaks_in_eV_(and_Mb)": {"r²SCAN, whole hole": "532.5 (0.91), 537.8 (0.80)", "r²SCAN, half a hole": "533.7 (1.00), 537.7 (0.95), 540.9 (0.73), 547.2 (0.38)", "LAK, whole hole": "532.5 (0.87), 537.6 (0.77)"}, "edge_eV": {"r²SCAN, whole hole": 531.13, "r²SCAN, half a hole": 530.96, "LAK, whole hole": 531.07}, "mean_energy_eV": {"r²SCAN, whole hole": 538.03, "r²SCAN, half a hole": 538.1, "LAK, whole hole": 538.01}}, {"O": "atom 90", "neighbours_(and_how_many_O_each_metal_has)": "In at 2.04 Å (5 O), In at 2.06 Å (6 O), In at 2.09 Å (5 O)", "initial-state_shift_in_r²SCAN_eV": -0.39, "cross-section_in_Mb_at_every_0.5_eV_from_528_eV": {"r²SCAN, whole hole": "0.00 0.00 0.00 0.01 0.02 0.06 0.15 0.29 0.42 0.57 0.72 0.92 0.97 0.68 0.50 0.52 0.54 0.63 0.80 0.89 0.88 0.81 0.73 0.65 0.60 0.55 0.45 0.36 0.35 0.32 0.30 0.29 0.28 0.27 0.28 0.29 0.30 0.31 0.32 0.34 0.37"}, "peaks_in_eV_(and_Mb)": {"r²SCAN, whole hole": "533.8 (0.99), 537.7 (0.90)", "r²SCAN, half a hole": "533.8 (1.00), 537.7 (1.09)", "LAK, whole hole": "533.8 (0.97), 537.7 (0.88)"}, "edge_eV": {"r²SCAN, whole hole": 531.35, "r²SCAN, half a hole": 531.3, "LAK, whole hole": 531.31}, "mean_energy_eV": {"r²SCAN, whole hole": 538.26, "r²SCAN, half a hole": 538.46, "LAK, whole hole": 538.24}}, {"O": "atom 130", "neighbours_(and_how_many_O_each_metal_has)": "In at 2.06 Å (5 O), In at 2.17 Å (5 O), In at 2.23 Å (5 O), In at 2.45 Å (6 O)", "initial-state_shift_in_r²SCAN_eV": 0.26, "cross-section_in_Mb_at_every_0.5_eV_from_528_eV": {"r²SCAN, whole hole": "0.00 0.00 0.00 0.00 0.01 0.04 0.13 0.29 0.53 0.78 0.97 1.00 0.84 0.68 0.52 0.44 0.54 0.82 1.09 1.00 0.76 0.64 0.60 0.53 0.49 0.46 0.40 0.35 0.34 0.31 0.29 0.28 0.29 0.32 0.35 0.34 0.33 0.34 0.33 0.33 0.32"}, "peaks_in_eV_(and_Mb)": {"r²SCAN, whole hole": "533.3 (1.02), 537.1 (1.10)", "r²SCAN, half a hole": "533.3 (1.15), 537.2 (1.26), 544.6 (0.41)", "LAK, whole hole": "533.3 (0.92), 537.1 (1.06), 545.0 (0.35)"}, "edge_eV": {"r²SCAN, whole hole": 531.39, "r²SCAN, half a hole": 531.27, "LAK, whole hole": 531.3}, "mean_energy_eV": {"r²SCAN, whole hole": 538.09, "r²SCAN, half a hole": 538.22, "LAK, whole hole": 538.09}}], "mean_spectrum_of_those_atoms": {"cross-section_in_Mb_at_every_0.5_eV_from_528_eV": {"r²SCAN, whole hole": "0.00 0.00 0.00 0.00 0.02 0.06 0.15 0.32 0.55 0.77 0.90 0.91 0.81 0.66 0.55 0.53 0.56 0.63 0.73 0.78 0.75 0.71 0.67 0.62 0.56 0.49 0.44 0.41 0.38 0.34 0.32 0.31 0.31 0.32 0.33 0.33 0.34 0.35 0.35 0.36 0.35", "r²SCAN, half a hole": "0.00 0.00 0.00 0.02 0.05 0.11 0.21 0.35 0.55 0.75 0.91 0.98 0.95 0.79 0.65 0.61 0.62 0.71 0.83 0.90 0.90 0.88 0.86 0.81 0.73 0.65 0.59 0.53 0.46 0.41 0.39 0.38 0.37 0.37 0.38 0.38 0.39 0.39 0.39 0.39 0.38", "LAK, whole hole": "0.00 0.00 0.00 0.00 0.02 0.07 0.17 0.34 0.56 0.76 0.87 0.87 0.79 0.66 0.56 0.54 0.55 0.61 0.70 0.75 0.72 0.67 0.63 0.59 0.53 0.47 0.43 0.40 0.38 0.34 0.31 0.31 0.31 0.32 0.33 0.33 0.34 0.34 0.35 0.35 0.35"}, "peaks_in_eV_(and_Mb)": {"r²SCAN, whole hole": "533.2 (0.92), 537.5 (0.78)", "r²SCAN, half a hole": "533.6 (0.99), 537.7 (0.91)", "LAK, whole hole": "533.2 (0.88), 537.5 (0.75)"}, "edge_eV": {"r²SCAN, whole hole": 531.32, "r²SCAN, half a hole": 531.16, "LAK, whole hole": 531.26}, "mean_energy_eV": {"r²SCAN, whole hole": 538.26, "r²SCAN, half a hole": 538.37, "LAK, whole hole": 538.24}}, "run_times": ["r²SCAN ground state, with core levels and field gradients, in VASP (180 atoms): 587 s on 16 vCPUs (AMD EPYC).", "r²SCAN single point with a core hole, and its absorption at that density, in VASP, 8 runs (180 atoms): 1,696 to 2,763 s each on 16 vCPUs (AMD EPYC, Intel Xeon).", "r²SCAN single point with half a core hole, and its absorption at that density, in VASP, 8 runs (180 atoms): 1,844 to 3,112 s each on 16 vCPUs (AMD EPYC, Intel Xeon).", "LAK single point with a core hole, and its absorption at that density, in VASP, 8 runs (180 atoms): 2,006 to 3,498 s each on 16 vCPUs (AMD EPYC, Intel Xeon).", "LAK ground state, with core levels and field gradients, in VASP (180 atoms): 774 s on 16 vCPUs (Intel Xeon)."]}